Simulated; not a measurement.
{"material": "amorphous SiO₂/largely crystalline HfO₂ with an oxide layer of 75% Lu and 25% Dy", "family": "dipole layers between amorphous silica and largely crystalline hafnia", "design": {"dopant": "Dy", "codopant": "Lu", "share": 75}, "added_cations_1e14_per_cm2": {"Dy": 1.81, "Lu": 5.44}, "method": "Learned potentials made this structure. NEP89 quenched the two films, and PET-MAD relaxed them, and then, with every mass set to 25 u, melted the middle of the stack at 5000 K, held it at 3200 K for 4.5 ps, cooled it to 1400 K in 9 ps and then to 100 K, and relaxed it. r²SCAN in our DFT code at 500 eV (PAW, Γ point, dipole correction) then relaxed it for up to 12 steps, towards 0.12 eV/Å. Atoms tagged 0 stayed where the potentials put them, and those tagged 2 moved as one body. The undoped stacks' and crystalline oxides' values were calculated beforehand in our DFT code, with the same PAW files. A threshold shift is the vacuum step of a blank, which is the same stack with a layer of HfO₂, less this stack's. The learned potential is poor for open 4f shells, so it melted Y in place of Dy, and only the DFT relaxation tells the two apart. There Dy is trivalent, with its 4f electrons held in the core, so their levels are left out of the gap.", "check_against_measurements": "This method missed its check: for six elements, differences between mean shifts were 0.32 V off, where 0.25 was allowed and predicting no change gives 0.44. That supports a large change's direction, and not its size. The other quantities are unchecked. Measured with Dy alone, in other stacks: about −0.25 V from a 1 nm cap, of which an unknown share reached the interface (Van Elshocht et al., Journal of Vacuum Science and Technology B 27, 209, 2009). No measured shift was compared for Lu.", "limits": "There is no silicon channel, gate metal or fixed charge, and the layer was put at the interface by hand. The potentials have no explicit long-range electrostatics. PET-MAD's energies favour large dipoles more than r²SCAN's do, so it probably exaggerates differences between layers. The slab's free faces can set its gap. The melt's height is fixed by an assumed volume for each oxide, which the added thickness mostly repeats.", "note": "This is one small glass. Its step scatters from glass to glass by 0.6 to 1.2 V, depending on the layer, so only the mean of many is a prediction. A state's shares are as our DFT code divides it among the atoms, and another division would give other shares.", "caution": "Some of these results are doubtful; see the notes after them.", "zero_of_the_shifts": "The blank only adds HfO₂ to HfO₂, which should shift nothing, yet its vacuum step lies 0.26 ± 0.05 V from that of the stack with no layer, for an unknown cause. So the zero of these shifts is unsure by about that much, and those from the blank were mostly more negative than the measured ones.", "threshold_shift_of_all_cells_V": {"mean": -0.384, "standard_error": 0.072, "cells": 127, "mean_from_the_stack_with_no_layer": -0.117}, "r2SCAN": {"vacuum_step_hafnia_less_silica_eV": -0.053, "slab_gap_eV": 3.829, "highest_filled_state_shares": {"O": 0.95, "Si": 0.0, "Hf": 0.05, "Lu": 0.0, "Dy": 0.0}, "lowest_empty_state_shares": {"O": 0.64, "Si": 0.15, "Hf": 0.03, "Lu": 0.12, "Dy": 0.06}, "threshold_shift_V": -1.649, "largest_force_left_eV_per_angstrom": 0.085, "dopants": {"Dy": {"effective_coordination_number": 5.58, "oxygen_bond_angstrom": 2.274, "share_of_its_oxygens_on_Si": 0.55, "share_of_its_oxygens_on_Hf": 0.55}, "Lu": {"effective_coordination_number": 5.57, "oxygen_bond_angstrom": 2.222, "share_of_its_oxygens_on_Si": 0.52, "share_of_its_oxygens_on_Hf": 0.59}}, "Si_O_Si_bridges": 41, "oxygens_on_one_Si": 14, "O_O_bonds": 0}, "structure_from_the_learned_potentials": {"cell_angstrom": [10.5, 10.5, 29.0], "elements": "O O O O O Si Si Si Si O Si Si O O O O O O O O Si Si O O Si Si O O O O Si O O Si Si O O Si O O Si Si Si Si O Si O O O O O O Si Si O O O Si O O O O O Si O O O O O Si O O Hf O Hf Hf Hf Hf O O O O O O O O O O O Hf O O O O O O O O O O O O O O Hf Hf Hf O O O O O Hf Hf Hf O O O O O Hf Hf Hf Hf Hf Hf O Hf O Hf Hf O O O O O Hf Hf O O Hf O O O Lu Dy O O O Lu O O Lu O O Dy O Lu O O O O Lu Lu", "tags": "01101001111001001110010101100011110000111111101110000111000000000011100122111121112121122122212112121221121221212121121212212222112211112122211211111111111111111111", "positions_angstrom": [[1.5, 6.109, 8.756], [8.284, 3.743, 10.598], [0.644, 0.44, 11.394], [9.453, 1.032, 5.429], [9.552, 9.1, 12.129], [4.208, 8.184, 6.434], [9.647, 2.476, 6.224], [2.008, 6.382, 14.074], [10.194, 9.73, 10.793], [4.532, 8.41, 11.635], [7.052, 3.855, 9.545], [3.072, 6.487, 8.622], [7.533, 4.379, 8.125], [9.856, 5.798, 10.001], [8.498, 3.562, 5.81], [2.8, 2.696, 7.748], [2.319, 1.644, 10.04], [0.252, 3.177, 10.583], [5.593, 0.252, 11.211], [9.347, 2.106, 7.787], [7.524, 4.675, 6.539], [9.723, 4.428, 10.913], [7.769, 8.031, 7.868], [1.818, 2.541, 12.517], [6.704, 9.218, 7.897], [0.152, 6.938, 9.138], [0.86, 2.719, 15.028], [3.265, 4.152, 5.664], [8.193, 6.123, 6.154], [9.105, 8.671, 5.628], [1.181, 1.972, 11.134], [4.573, 5.892, 12.604], [9.179, 0.168, 9.894], [5.266, 1.505, 10.16], [9.963, 10.041, 5.94], [0.976, 9.902, 5.421], [5.645, 8.907, 6.712], [2.952, 1.328, 8.612], [6.494, 2.301, 9.482], [3.365, 2.397, 14.545], [8.323, 8.939, 13.166], [3.73, 6.963, 11.741], [6.89, 3.453, 14.768], [2.023, 3.186, 14.007], [9.752, 4.818, 12.457], [2.338, 2.895, 6.191], [8.316, 10.1, 14.343], [3.525, 6.585, 10.182], [6.008, 4.829, 10.224], [3.351, 7.867, 7.787], [0.69, 3.065, 6.059], [9.98, 10.101, 7.562], [4.397, 5.188, 6.302], [5.864, 9.127, 11.032], [6.094, 8.956, 9.443], [7.021, 8.888, 12.142], [5.934, 4.643, 6.099], [2.359, 10.478, 6.036], [3.961, 5.355, 7.87], [3.424, 9.337, 5.614], [2.252, 0.192, 7.668], [2.692, 1.472, 5.441], [4.458, 0.77, 8.876], [8.807, 7.499, 6.761], [10.143, 7.243, 7.624], [4.354, 6.725, 5.687], [0.249, 8.403, 9.953], [6.315, 2.459, 13.596], [4.618, 2.453, 11.332], [9.003, 0.622, 8.344], [7.481, 0.161, 7.914], [3.556, 10.21, 14.487], [3.983, 5.023, 23.15], [5.133, 3.272, 23.575], [8.27, 8.545, 19.487], [2.407, 0.98, 15.898], [0.265, 6.713, 18.274], [2.953, 1.56, 19.399], [10.382, 3.282, 23.579], [1.602, 3.264, 19.879], [4.078, 6.709, 19.695], [1.583, 5.136, 17.902], [2.69, 3.28, 23.526], [2.487, 4.754, 14.061], [5.453, 5.023, 21.761], [9.348, 10.269, 19.489], [1.618, 10.311, 19.826], [5.452, 8.525, 21.759], [10.379, 10.281, 23.574], [4.111, 8.768, 15.875], [7.937, 10.279, 23.525], [7.979, 8.529, 21.567], [5.454, 1.526, 21.756], [6.834, 1.523, 17.945], [2.688, 10.276, 23.522], [6.835, 8.526, 18.088], [1.55, 6.729, 19.949], [2.732, 1.532, 21.567], [2.992, 9.991, 16.977], [2.73, 8.53, 21.562], [9.382, 8.343, 17.543], [5.13, 10.275, 23.572], [5.127, 6.773, 23.574], [6.85, 6.767, 19.942], [5.579, 6.73, 18.331], [1.318, 10.282, 22.049], [5.543, 10.386, 18.213], [7.981, 5.028, 21.57], [10.378, 6.778, 23.575], [4.37, 8.373, 17.922], [7.936, 6.782, 23.525], [0.515, 6.396, 14.608], [6.571, 3.276, 22.049], [8.243, 1.508, 19.392], [1.321, 3.282, 22.051], [9.32, 3.232, 19.587], [4.332, 5.114, 17.574], [7.982, 1.531, 21.568], [6.816, 3.261, 19.87], [7.94, 3.279, 23.526], [2.914, 5.029, 19.407], [3.98, 8.524, 23.148], [9.231, 8.528, 23.153], [5.611, 3.277, 18.142], [6.567, 6.775, 22.05], [9.234, 5.028, 23.154], [2.686, 6.78, 23.518], [3.986, 1.525, 23.15], [9.491, 1.516, 17.442], [8.234, 5.002, 19.43], [6.569, 10.277, 22.049], [0.202, 8.53, 21.763], [6.827, 10.313, 19.897], [3.155, 7.018, 15.084], [4.116, 3.35, 19.545], [1.702, 1.669, 17.741], [9.234, 1.531, 23.154], [2.901, 8.551, 19.428], [0.204, 1.534, 21.763], [2.732, 5.025, 21.565], [1.316, 6.779, 22.046], [5.797, 9.88, 16.108], [8.48, 3.328, 15.027], [0.202, 5.029, 21.761], [5.698, 4.246, 12.135], [7.599, 8.542, 16.036], [5.724, 7.135, 16.056], [1.487, 8.298, 17.999], [6.706, 4.943, 14.072], [0.292, 3.359, 18.085], [4.345, 1.601, 17.762], [0.662, 0.108, 15.704], [9.516, 1.386, 15.342], [6.811, 5.054, 18.015], [8.308, 7.555, 14.051], [4.681, 1.093, 13.263], [2.311, 7.05, 12.586], [0.378, 10.173, 17.954], [9.505, 5.14, 17.755], [5.83, 3.49, 15.989], [4.112, 10.306, 19.639], [9.371, 6.805, 19.734], [9.14, 5.527, 14.24], [4.731, 5.411, 15.422]]}, "structure_after_r2SCAN": {"cell_angstrom": [10.5, 10.5, 29.0], "elements": "O O O O O Si Si Si Si O Si Si O O O O O O O O Si Si O O Si Si O O O O Si O O Si Si O O Si O O Si Si Si Si O Si O O O O O O Si Si O O O Si O O O O O Si O O O O O Si O O Hf O Hf Hf Hf Hf O O O O O O O O O O O Hf O O O O O O O O O O O O O O Hf Hf Hf O O O O O Hf Hf Hf O O O O O Hf Hf Hf Hf Hf Hf O Hf O Hf Hf O O O O O Hf Hf O O Hf O O O Lu Dy O O O Lu O O Lu O O Dy O Lu O O O O Lu Lu", "tags": "01101001111001001110010101100011110000111111101110000111000000000011100122111121112121122122212112121221121221212121121212212222112211112122211211111111111111111111", "positions_angstrom": [[1.5, 6.109, 8.756], [8.055, 4.051, 10.722], [0.581, 0.529, 11.364], [9.453, 1.032, 5.429], [9.709, 8.972, 11.986], [4.208, 8.184, 6.434], [9.647, 2.476, 6.224], [1.905, 6.495, 13.895], [10.276, 9.745, 10.705], [4.563, 8.391, 11.648], [6.968, 3.859, 9.504], [3.072, 6.487, 8.622], [7.533, 4.379, 8.125], [9.842, 5.88, 10.041], [8.498, 3.562, 5.81], [2.8, 2.696, 7.748], [2.207, 1.689, 9.958], [-0.039, 3.163, 10.432], [5.682, 0.194, 11.188], [9.347, 2.106, 7.787], [7.524, 4.675, 6.539], [9.626, 4.515, 10.963], [7.769, 8.031, 7.868], [1.67, 2.819, 12.248], [6.704, 9.218, 7.897], [0.172, 6.963, 9.136], [0.81, 2.836, 14.751], [3.265, 4.152, 5.664], [8.193, 6.123, 6.154], [9.105, 8.671, 5.628], [1.036, 2.068, 10.986], [4.533, 5.878, 12.548], [9.171, 0.145, 9.877], [5.306, 1.461, 10.165], [9.963, 10.041, 5.94], [0.976, 9.902, 5.421], [5.645, 8.907, 6.712], [2.952, 1.328, 8.612], [6.578, 2.25, 9.522], [3.318, 2.47, 14.152], [8.378, 8.842, 12.852], [3.707, 6.979, 11.687], [6.926, 3.534, 14.468], [1.979, 3.335, 13.732], [9.837, 4.799, 12.509], [2.338, 2.895, 6.191], [8.198, 10.14, 13.85], [3.58, 6.605, 10.139], [5.734, 4.715, 9.989], [3.351, 7.867, 7.787], [0.69, 3.065, 6.059], [9.98, 10.101, 7.562], [4.397, 5.188, 6.302], [5.856, 9.071, 10.934], [5.969, 8.928, 9.343], [7.157, 8.672, 11.776], [5.934, 4.643, 6.099], [2.359, 10.478, 6.036], [3.961, 5.355, 7.87], [3.424, 9.337, 5.614], [2.252, 0.192, 7.668], [2.692, 1.472, 5.441], [4.458, 0.77, 8.876], [8.807, 7.499, 6.761], [10.143, 7.243, 7.624], [4.354, 6.725, 5.687], [0.377, 8.47, 9.83], [6.548, 2.512, 13.26], [4.622, 2.371, 11.318], [9.003, 0.622, 8.344], [7.481, 0.161, 7.914], [3.302, 10.243, 13.971], [3.887, 5.157, 22.482], [5.037, 3.406, 22.907], [8.202, 8.659, 18.851], [2.23, 1.019, 15.323], [0.21, 6.842, 17.475], [2.825, 1.707, 18.781], [10.287, 3.416, 22.911], [1.478, 3.406, 19.185], [3.979, 6.851, 19.096], [1.482, 5.236, 17.221], [2.595, 3.413, 22.858], [2.391, 4.888, 13.889], [5.358, 5.157, 21.093], [9.241, 10.386, 18.933], [1.508, 10.402, 19.188], [5.357, 8.659, 21.09], [10.284, 10.414, 22.906], [3.985, 8.899, 15.362], [7.842, 10.413, 22.856], [7.884, 8.663, 20.899], [5.358, 1.66, 21.088], [6.714, 1.667, 17.313], [2.592, 10.41, 22.853], [6.697, 8.726, 17.53], [1.442, 6.872, 19.241], [2.636, 1.665, 20.898], [2.964, 10.179, 16.509], [2.635, 8.664, 20.894], [9.259, 8.533, 16.934], [5.034, 10.409, 22.903], [5.032, 6.907, 22.906], [6.791, 6.892, 19.288], [5.471, 6.879, 17.759], [1.223, 10.415, 21.38], [5.395, 10.558, 17.652], [7.886, 5.161, 20.901], [10.283, 6.912, 22.907], [4.308, 8.536, 17.36], [7.84, 6.916, 22.856], [0.486, 6.63, 14.564], [6.476, 3.409, 21.381], [8.15, 1.632, 18.726], [1.226, 3.416, 21.382], [9.216, 3.421, 18.738], [4.236, 5.245, 17.042], [7.887, 1.665, 20.9], [6.744, 3.421, 19.227], [7.844, 3.413, 22.858], [2.799, 5.165, 18.765], [3.885, 8.658, 22.479], [9.135, 8.662, 22.484], [5.477, 3.417, 17.59], [6.472, 6.909, 21.382], [9.138, 5.162, 22.485], [2.591, 6.914, 22.849], [3.89, 1.659, 22.482], [9.344, 1.487, 16.833], [8.137, 5.14, 18.746], [6.474, 10.41, 21.381], [0.107, 8.664, 21.094], [6.723, 10.498, 19.254], [3.11, 7.129, 14.786], [4.003, 3.492, 18.988], [1.548, 1.728, 17.154], [9.139, 1.664, 22.485], [2.778, 8.694, 18.782], [0.108, 1.668, 21.095], [2.636, 5.159, 20.896], [1.221, 6.913, 21.378], [5.643, 10.138, 15.341], [8.462, 3.377, 14.887], [0.106, 5.163, 21.092], [5.701, 4.225, 11.95], [7.46, 8.719, 15.533], [5.651, 7.336, 15.518], [1.424, 8.413, 17.268], [6.796, 5.035, 13.797], [0.223, 3.467, 17.266], [4.232, 1.771, 17.209], [0.519, 0.126, 15.1], [9.392, 1.391, 14.76], [6.73, 5.21, 17.33], [8.336, 7.551, 13.83], [4.923, 1.033, 13.328], [2.226, 7.088, 12.383], [0.236, 10.266, 17.375], [9.406, 5.376, 16.697], [5.66, 3.527, 15.468], [4.009, 10.457, 19.07], [9.298, 6.861, 18.945], [9.14, 5.56, 14.387], [4.739, 5.555, 14.904]]}, "notes_on_the_results": {"known_limit": "Where our DFT code holds a lanthanide's 4f shell in the core, it uses pslibrary's PAW files with an added f projector. That projector was set by agreement with VASP, so a repeat in VASP isn't wholly independent. "}, "run_times": ["melt and quench of 2 cells with the learned potential PET-MAD, 64 runs (164 atoms): 2,667 to 5,602 s each on 4 vCPUs (AMD EPYC, Intel Xeon).", "r²SCAN relaxation in our DFT code, 127 runs (164 atoms): 112 to 2,844 s each on 16 vCPUs (AMD EPYC, Intel Xeon).", "HSE06 single point in our DFT code, 4 runs (164 atoms): 563 to 2,771 s each on 16 vCPUs (AMD EPYC, Intel Xeon)."]}